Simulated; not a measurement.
{"formula": "FeS2O6", "space_group": "P-1", "property": "effective masses", "method": {"name": "r²SCAN+U without spin–orbit coupling or phonons, as the bare bands' conductivity masses, averaged over each edge's carriers at 300 K", "program": "The DFT code and BoltzTraP2 26.3.1"}, "notes": ["A carrier's mass is the harmonic mean over directions.", "The distance to the next band is the least at one k-point, among the states within 0.1 eV of the edge.", "The moments are held in their order, which a real crystal may have lost at 300 K. Another order, even of nearly the same energy, can halve or double a heavy mass.", "Values are capped at 50 mₑ. A heavier mass is only rough, and the interpolation's noise can make it far too light.", "These masses can depend strongly on the U, and with the same U two codes differed by a quarter in one of our tests. Real carriers in such a crystal may hop as small polarons, which are left out.", "The remaining notes are on the crystal's structure and ground state.", "In our tests on oxides, the gap in r²SCAN with a U missed measured ones by 0.5 eV on average, and was about as often too wide as too narrow.", "r²SCAN+U can choose the wrong magnetic order, or give one to a crystal that really has none."], "caution": "Some of these results are doubtful; see the notes after them.", "values": {"electron_mass_mₑ": 8.3, "electron_masses_by_direction_mₑ": {"at 8° from [111]": 5.7, "at 15° from [1−11]": 7.1, "at 19° from [10−1]": 23}, "electron_density_of_states_mass_mₑ": 7.6, "effective_density_of_conduction_states_at_300_K_per_cm3": 5.2e+20, "distance_to_the_next_conduction_band_of_its_spin_eV": 0.08, "hole_mass_mₑ": "over 50", "hole_masses_by_direction_mₑ": {"at 14° from c": "over 50", "at 3° from [1−10]": "over 50", "at 21° from [110]": "over 50"}, "hole_density_of_states_mass_mₑ": 21, "effective_density_of_valence_states_at_300_K_per_cm3": 2.4e+21, "distance_to_the_next_valence_band_of_its_spin_eV": 0.1}, "structure": {"cell": {"a": 6.4, "b": 6.517, "c": 6.79, "alpha": 94.1, "beta": 113.14, "gamma": 90.17}, "sites": [["Fe", "2i", 0.1126, 0.3531, 0.2089], ["S", "2i", 0.0712, 0.8602, 0.2977], ["S", "2i", 0.3385, 0.6282, 0.6704], ["O", "2i", 0.0383, 0.6727, 0.144], ["O", "2i", 0.1678, 0.0292, 0.2264], ["O", "2i", 0.2036, 0.7051, 0.7891], ["O", "2i", 0.2457, 0.4326, 0.5461], ["O", "2i", 0.3372, 0.7906, 0.5126], ["O", "2i", 0.4228, 0.3817, 0.1864]], "relaxed_in": "r²SCAN+U (U = 2.5 eV on Fe)", "starting_structure": "a calculated one from the Alexandria database"}, "ground_state": {"method": "r²SCAN+U", "program": "dft", "energy_above_hull_meV_per_atom": 71, "magnetic_order": "antiferromagnetic"}, "notes_on_the_results": {"notes": ["Holes: 81 mₑ at 14° from c, 300 at 3° from [1−10] and 5600 at 21° from [110], with a harmonic mean of 190. Their density-of-states mass, with all bands and valleys, is 20.8 mₑ. At the edge's own wavevector, the next band of its spin lies 0.16 eV lower. Among the states within 0.1 eV of the edge, that vertical distance falls to about 0.10 eV.", "The magnetic cell is twice as large as the crystal's primitive cell. That folds the bands, so the next band can be the same one, brought from another wavevector."], "on_the_method": {"known_error": "We have no test on magnets or on bands as narrow as its electrons' and holes', whose masses depend strongly on the functional and the U, and whose real carriers often hop as small polarons."}}, "run_times": {"this_property": ["r²SCAN+U single point with band energies, 4 runs (36 atoms, 80 k-points, spin-polarised): from 45 s (bands at 50 k-points) to 2.3 min (bands at 320 k-points) on 16 vCPUs (AMD EPYC), summing to 7.0 min.", "BoltzTraP2, band interpolation and Boltzmann transport (36 atoms, 14 bands, 307 irreducible k-points): 4 s on 4 vCPUs (AMD EPYC).", "Together these used 1.9 vCPU-hours."]}}